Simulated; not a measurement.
{"property": "core-level binding energies and their shifts (XPS)", "surface": "bare Rh(111)", "species": "Al(NMe2)3 (tris(dimethylamido)aluminium), adsorbed whole. Its Al is bonded to 3 Rh of the surface; 3 of its N are each bonded to 1 Rh of the surface.", "structure_from": "r²SCAN+rVV10 in our DFT code relaxed it, after a search with a learned potential. It's the lowest structure found in which the adsorbate stays whole, and its reactions, which may lead lower, weren't searched for. In that functional it lies at -3.85 eV from the clean slab and the free adsorbate.", "series": ["Core levels after adsorption of compounds of Al on bare Rh(111), changing the ligands", "Core levels after adsorption of Al(NMe2)3 on the close-packed faces of bare metals, changing the metal"], "slab": "The slab was cut from the bulk crystal, with 4 atomic layers. The lowest 2 are held at the bulk's places. Here its cell has 64 Rh, Al, 6 C, 3 N and 18 H in all, on 0.99 nm², which makes 1.01 of the added species per nm².", "definition": "A binding energy is the energy that takes one electron out of that atom's core shell, with the other electrons relaxed and the nuclei held, as in the main line of an X-ray photoelectron spectrum (XPS). It counts from the Fermi level. For a shift from a gas, the clean face's work function is added. A shift is this line less the other, so that a positive one is a higher binding energy. Its initial-state part is the change in the depth of the shell's Kohn–Sham level without a hole, and its final-state part is the rest, which is negative where the hole is better screened. Satellites, multiplets and vibrations are left out.", "method": "Plane-wave PAW DFT in VASP 6.6.1, in r²SCAN, RPBE and PBEsol, all on that one structure, with a cutoff of 450 eV, real-space projectors, Gaussian smearing of 0.15 eV, a Γ-centred 3×3 mesh, and the Coulomb kernel cut off across the vacuum. The PAW files are Rh, Al_GW, C, N_GW and H. Each energy is the difference of two self-consistent total energies, with and without the hole (ΔSCF). The hole is spherical and has no spin, and the rest of the core is frozen. The runs have no spin. The electron goes to the Fermi level. Our own classical correction, for a charge and its mirror image with the calculated dipole, takes out the repulsion of the hole's periodic images. Charges are Bader's, from critic2, and count the hole's own. They're only a rough guide to a shift, since a hole makes its atom's basin swell, and the border between two atoms of one element moves easily. So a species' gain of Bader electrons overstates what the hole draws from the slab, most of all where its atom is bonded to the surface. A bond here is a distance within about 0.4 Å of the sum of two covalent radii.", "scale": "The calculation gives only differences, so each functional is made to match one measured line of each element, which no shift depends on: Al 2p3/2 at 72.7 eV from the Fermi level in aluminium (as given by Preobrajenski et al., 2021); N 1s at 405.52 eV in NH3 gas (as given by Jana and Herbert, 2023); C 1s at 290.84 eV in CH4 gas (as given by Wang and Chong, 2025); Rh 3d5/2 at 307.2 eV from the Fermi level in rhodium (as given by the X-Ray Data Booklet).", "known_errors": "Our lab check was on faces of metals, clean and with atoms or small molecules. r²SCAN missed 19 measured shifts of the substrate's own top atoms by 0.07 eV on average, or 20% of their mean size (RPBE by 0.06 eV and PBEsol by 0.06 eV), and by 0.1 at most, and had the right sign in 15 of the 15 of 0.2 eV or more. It missed 34 binding energies by 0.20 eV on average, or 0.05% (RPBE by 0.26 eV and PBEsol by 0.27 eV), and by 0.7 at most. In a change of those from one species or surface to another it missed by 0.29 eV, or 23% of the changes' mean size. That met our own marks. It had no case like this one, with such a species on this sort of substrate, so these values' errors may be larger. The scale of Al is set in a metallic crystal, and carries over to other materials less well. On such scales r²SCAN's binding energies of gases were off from measurements by -0.1 to +0.1 eV for Sn, -1.2 to -0.3 eV for Ti, -1.1 to -0.3 eV for Cr, +0.3 to +0.4 eV for Fe and +0.2 to +0.9 eV for Co (at most 0.3%), and no other element was tested. A distance between such a line and another element's has that error too, and shifts between like compounds should be surer. On the molecules by which we chose the PAW files, r²SCAN's shifts differed on average from those of all-electron PySCF, whose whole core relaxes, by 0.15 eV for Al (6%; 6 molecules; 0.09 eV in the final-state part alone), 0.04 eV for N (1%; 8 molecules; 0.02 eV in the final-state part alone) and 0.05 eV for C (1%; 10 molecules; 0.03 eV in the final-state part alone). No all-electron calculation has tested the frozen core of Rh. In tests on Al, Cu or Ru, a line moved by 0.02 eV on average and 0.07 at most with the holes twice as far apart, at the same coverage (6 holes, in PBEsol); by 0.01 eV on average and 0.02 at most with a finer k-mesh (6 holes, in PBEsol); by 0.04 eV on average and 0.14 at most with a cutoff of 600 eV and exact projectors (6 holes, in r²SCAN). At the top of a tall species the holes' distance moved one by 0.11 eV. No thicker slab of a metal was tested. No shift of a surface species from a free molecule was checked against measurements, and such a one also has the error of the face's vacuum level. The lines are for this coverage, and include the field of the species in the other cells. In three PBEsol tests outside metals, a quarter of the coverage moved a line by 0.14 to 0.37 eV, or 14 to 27% of the species' change to the vacuum level. A line also depends on its structure: bonds 0.02 Å shorter moved one molecule's Hf 4f by 0.22 eV.", "substrate": {"about": "Its own lines are of a hole in a supercell of 64 atoms of the bulk crystal, at the slab's calculated lattice. The scales' crystals have lattices of their own, so even a pure metal's line can differ a little from the one that sets its scale.", "binding_energy_eV": {"Rh 3d5/2": {"r²SCAN": 307.22, "RPBE": 307.22, "PBEsol": 307.22}}, "clean_face's_work_function_eV": {"r²SCAN": 5.14, "RPBE": 4.97, "PBEsol": 5.29}, "work_function_with_the_species_in_r²SCAN_eV": 3.31}, "lines": [{"line": "Al 2p3/2", "atom": "Al1", "which_is": "Al in Al(NMe2)3, bonded to 3 N, and to 3 Rh of the surface", "atoms_like_it_with_itself": 1, "bond_lengths_ang": {"N": [1.9, 1.9, 1.9], "surface Rh": [2.5, 2.5, 2.5]}, "height_over_the_clean_face's_outermost_heavy_atom_ang": 2.1, "binding_energy_eV": {"r²SCAN": 73.39, "RPBE": 73.37, "PBEsol": 73.24}, "shifts": [{"from": "free Al(NMe2)3's Al bonded to 3 N", "eV": {"r²SCAN": -0.15, "RPBE": -0.26, "PBEsol": -0.03}, "initial-state_part_in_r²SCAN_eV": 2.28, "final-state_part_in_r²SCAN_eV": -2.43}], "in_r²SCAN": {"bader_charge_without_and_with_the_hole_e": [2.34, 2.16], "species'_gain_of_bader_electrons_with_the_hole": 1.08, "correction_for_the_hole's_images_already_included_eV": -0.01}}, {"line": "N 1s", "atom": "N2", "which_is": "N in Al(NMe2)3, bonded to 2 C and Al, and to Rh of the surface", "atoms_like_it_with_itself": 3, "bond_lengths_ang": {"C": [1.47, 1.47], "Al": [1.9], "surface Rh": [2.23]}, "height_over_the_clean_face's_outermost_heavy_atom_ang": 2.4, "binding_energy_eV": {"r²SCAN": 398.61, "RPBE": 398.61, "PBEsol": 398.73}, "shifts": [{"from": "free Al(NMe2)3's N bonded to 2 C and Al", "eV": {"r²SCAN": 0.31, "RPBE": 0.21, "PBEsol": 0.42}, "initial-state_part_in_r²SCAN_eV": 3.01, "final-state_part_in_r²SCAN_eV": -2.7}], "in_r²SCAN": {"bader_charge_without_and_with_the_hole_e": [-1.35, -1.26], "species'_gain_of_bader_electrons_with_the_hole": 0.62, "correction_for_the_hole's_images_already_included_eV": -0.02}}, {"line": "C 1s", "atom": "C3", "which_is": "C in Al(NMe2)3, bonded to 3 H and N", "atoms_like_it_with_itself": 6, "bond_lengths_ang": {"H": [1.09, 1.1, 1.1], "N": [1.47]}, "height_over_the_clean_face's_outermost_heavy_atom_ang": 2.9, "binding_energy_eV": {"r²SCAN": 285.39, "RPBE": 285.33, "PBEsol": 285.25}, "shifts": [{"from": "free Al(NMe2)3's C bonded to 3 H and N", "eV": {"r²SCAN": -0.52, "RPBE": -0.67, "PBEsol": -0.49}, "initial-state_part_in_r²SCAN_eV": 1.82, "final-state_part_in_r²SCAN_eV": -2.34}], "in_r²SCAN": {"bader_charge_without_and_with_the_hole_e": [0.29, -0.8], "species'_gain_of_bader_electrons_with_the_hole": 0.54, "correction_for_the_hole's_images_already_included_eV": -0.03}}, {"line": "Rh 3d5/2", "atom": "Rh4", "which_is": "surface Rh bonded to 9 Rh, and to N and Al of the species", "atoms_like_it_with_itself": 3, "bond_lengths_ang": {"Rh": "2.63 to 2.85", "species N": [2.23], "species Al": [2.5]}, "height_over_the_clean_face's_outermost_heavy_atom_ang": 0.2, "binding_energy_eV": {"r²SCAN": 307.16, "RPBE": 307.11, "PBEsol": 307.11}, "shifts": [{"from": "the substrate's own line", "eV": {"r²SCAN": -0.06, "RPBE": -0.11, "PBEsol": -0.11}, "initial-state_part_in_r²SCAN_eV": -0.26, "final-state_part_in_r²SCAN_eV": 0.2}], "in_r²SCAN": {"bader_charge_without_and_with_the_hole_e": [-0.11, -0.18], "correction_for_the_hole's_images_already_included_eV": 0.0}}], "agreement_of_the_functionals": {"shifts_whose_sign_they_agree_on": 2, "shifts_whose_sign_they_disagree_on": 0, "other_shifts_within_0.1_eV_of_zero_in_one_or_more": 2, "their_mean_span": "0.17 eV, or 63% of the shifts' mean size"}, "clean_face's_top_atoms'_binding_energies_in_r²SCAN_eV": ["Rh bonded to 9 Rh, 0.0 Å deep: 306.79", "Rh bonded to 12 Rh, 2.2 Å deep: 307.41"], "structure": {"about": "In Å, with z along the outward normal. The atoms with lines are numbered, and the rest of the species and the slab's nearest atoms follow.", "cell_ang": [[10.714, 0.0, 0.0], [-5.357, 9.279, 0.0], [0.0, 0.0, 21.0]], "atoms": ["Al1 0.00 0.00 0.00", "N2 -1.62 -0.93 0.33", "C3 -1.16 2.61 0.84", "Rh4 0.00 1.64 -1.89", "C 1.65 -2.32 0.84", "N 1.62 -0.94 0.33", "C 2.83 -0.30 0.84", "H 1.56 -2.33 1.93", "H 0.88 -2.94 0.40", "H 2.62 -2.78 0.57", "H 3.00 0.68 0.40", "H 3.71 -0.91 0.58", "H 2.79 -0.20 1.94", "C -1.68 -2.31 0.83", "C -2.84 -0.28 0.83", "H -2.65 -2.76 0.57", "H -1.58 -2.32 1.93", "H -0.91 -2.94 0.39", "H -2.80 -0.19 1.93", "H -2.98 0.71 0.39", "H -3.72 -0.88 0.56", "N 0.00 1.87 0.33", "C 1.18 2.59 0.83", "H -2.09 2.26 0.39", "H -1.07 3.67 0.57", "H -1.22 2.53 1.93", "H 2.10 2.23 0.38", "H 1.24 2.52 1.92", "H 1.10 3.66 0.56", "Rh 1.43 -0.83 -1.88", "Rh -1.42 -0.82 -1.89", "Rh -1.35 3.89 -2.08", "Rh 2.71 1.56 -2.08", "Rh 1.35 3.89 -2.08", "Rh -2.71 1.56 -2.08", "Rh -5.35 6.16 -2.08", "Rh 6.67 -0.78 -2.08", "Rh -2.66 6.16 -2.08", "Rh 2.67 6.17 -2.08", "Rh 4.05 -0.77 -2.08", "Rh -1.32 2.30 -4.20", "Rh 1.33 2.30 -4.20", "Rh 0.00 0.00 -4.11", "Rh 5.35 1.55 -2.07", "Rh -6.68 3.86 -2.07", "Rh -4.03 3.86 -2.07"]}, "run_times": ["the ground state of a slab in VASP, in PBEsol and then RPBE and then r²SCAN (92 atoms): 1,964 s on 16 vCPUs (Intel Xeon).", "a core hole of a slab in VASP, in PBEsol and then RPBE and then r²SCAN, 4 runs (92 atoms): 1,905 to 2,731 s each on 16 vCPUs (AMD EPYC)."]}